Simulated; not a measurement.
{"formula": "Ba3WO6", "space_group": "R-3", "property": "surface energy and band edges", "of": {"face": "(0 1 -1 2)", "termination": "Ba, with BaO2 at 0.27 Å beneath it as cut"}, "method": {"name": "r²SCAN on a slab, with HSE06 for the band edges that are marked so", "program": "dft", "known_error": "In our tests on ten faces, ionisation energies were on average 0.4 eV off in HSE06 and 0.8 in r²SCAN, and up to 1.1 and 1.7 too low (MgO), and seven faces' affinities 0.3 and 0.4 eV off on average, and up to 0.9 and 1.2; the surface energy is untested."}, "notes": ["The cut breaks 13.5 Ba–O (2.63 to 2.67 Å) bonds per nm², for the two new faces together.", "The slab is bare and stoichiometric. A learned potential (PET-OMat) chose its cut and starting positions, from which r²SCAN relaxed it, with its middle held. A reconstruction may have been missed.", "The values leave out spin–orbit coupling.", "The remaining notes are on the crystal's structure and ground state.", "In a wide-gap oxide of Ti, V, Nb, Ta, Mo or W, the gap in r²SCAN is typically 0 to 15% below the measured edge of absorption, by our tests."], "structure": {"cell": {"a": 10.314, "c": 12.033}, "sites": [["Ba", "18f", 0.0392, 0.269, 0.2076], ["W", "3a", 0, 0, 0], ["W", "3b", 0, 0, 0.5], ["O", "18f", 0.0245, 0.1633, 0.9059], ["O", "18f", 0.0229, 0.1674, 0.4105]], "relaxed_in": "r²SCAN", "starting_structure": "a calculated one from the Alexandria database", "slab": {"atoms": 100, "thickness_A": 24.9, "surface_cell": {"a": 7.18, "b": 10.31, "gamma": 90.0}}}, "values": {"surface_energy_J_per_m2": 0.67, "ionisation_energy_eV": 3.99, "electron_affinity_eV": 0.55, "ionisation_energy_hse06_eV": 4.67, "electron_affinity_hse06_eV": 0.21, "tensile_surface_stress_averaged_over_directions_N_per_m": 0.4, "outer_atoms_move_out_from_slab_middle_A": {"Ba": -0.56}}, "ground_state": {"method": "r²SCAN", "program": "dft", "energy_above_hull_meV_per_atom": 66, "magnetic_order": "none"}, "notes_on_the_results": {"notes": ["The remaining notes are on the crystal's structure and ground state.", "The crystal lies 66 meV per atom above another structure of this formula, one built by analogy with a form of Sr₃WO₆, in space group P1."]}, "run_times": {"this_property": ["The learned potential PET-OMat, first guess at the structure, which DFT may not use (20 atoms): 13 s on 4 vCPUs (AMD EPYC).", "The learned potential PET-OMat, screening and relaxations of candidate slabs, 5 runs: from 2.9 min (at most 128 atoms, 1 face) to 15 min (at most 128 atoms, 13 faces) on 16 vCPUs, summing to 32 min.", "r²SCAN relaxation in a fixed cell, 6 runs (cell with vacuum): from 30 s (40 atoms, 6 k-points, 8 steps) to 3.9 min (100 atoms, 3 k-points, 12 steps) on 16 vCPUs, summing to 8.8 min.", "r²SCAN single point, 15 runs: from 11 s (40 atoms, 24 k-points) to 8.5 min (120 atoms, 32 k-points, cell with vacuum) on 16 vCPUs, summing to 21 min.", "r²SCAN single point, 4 runs (20 atoms): from 12 s (30 k-points) to 26 s (45 k-points) on 4 vCPUs, summing to 66 s.", "r²SCAN single point with band energies, 3 runs (cell with vacuum): from 77 s (60 atoms, 9 k-points, bands at 17 k-points) to 2.7 min (160 atoms, 3 k-points, bands at 11 k-points) on 16 vCPUs, summing to 5.9 min.", "r²SCAN single point with band energies (20 atoms, 3×3×3 k-mesh, bands at 1 k-point): 8 s on 4 vCPUs (AMD EPYC).", "HSE06 single point with band energies (20 atoms, 3×3×3 k-mesh, bands at 2 k-points): 27 s on 16 vCPUs (AMD EPYC).", "HSE06 single point, 2 runs (cell with vacuum): 1.8 min (60 atoms, 4 k-points) and 2.3 min (100 atoms, 2 k-points) on 16 vCPUs.", "Together these used 19 vCPU-hours.", "These runs were for 5 cuts of its faces together."]}}